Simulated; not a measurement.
{"formula": "KNaFe2I8", "space_group": "C2/m", "property": "magnetic ground state among collinear orders", "method": {"name": "r²SCAN+U+rVV10 (U = 2.5 eV on Fe)", "program": "dft", "known_error": "On oxides and halides with a U in our tests, it told rightly whether a magnet has a net moment or is an antiferromagnet in 158 of 184, missed measured ordered moments by 0.3 μB on average, and gave an order to 10 of 11 that really have none. Its competing phases and elements may have used any of our builds. Put on one zero, their energies agreed within 0.13 meV per atom in nine of ten, but about one magnetic run in fifty ended in another state."}, "notes": ["The moments are spins alone, and a site's is that within a sphere whose radius is about 0.4 of its atom's shortest bond.", "A label such as I2 counts that element's sites, in the structure's order.", "The values with spin–orbit coupling rest on a further run, with no atom moved and the spins started along c. All the others leave it out.", "In our tests on five chlorides and bromides, the gap in r²SCAN with a U was up to 1.5 eV too narrow.", "With spin–orbit coupling a gap in r²SCAN+U+rVV10 is usually too narrow, so it needn't be nearer the real one than the gap without."], "caution": "Some of these results are doubtful; see the notes after them.", "structure": {"cell": {"a": 11.909, "b": 8.45, "c": 10.127, "beta": 95.63}, "sites": [["K", "2a", 0, 0, 0], ["Na", "2c", 0, 0, 0.5], ["Fe", "4i", 0.3893, 0, 0.7285], ["I", "4i", 0.2631, 0, 0.5116], ["I", "4i", 0.2944, 0, 0.9428], ["I", "8j", 0.0208, 0.2563, 0.7306]], "relaxed_in": "r²SCAN+U+rVV10 (U = 2.5 eV on Fe)", "starting_structure": "a calculated one from the Alexandria database"}, "values": {"magnetic_order": "antiferromagnetic", "kind_of_order_is_decided_in_this_method": true, "net_moment_μB_per_formula_unit": 0.0, "site_moments_μB": {"Fe": [3.84, -3.84], "I2": [0.13, -0.13], "I3": [0.11, -0.11], "I1": [0.13, -0.13]}, "with_spin_orbit": {"sizes_of_spin_moments_μB": {"Fe": 3.82}}, "without_it_on_the_same_k_points": {"sizes_of_spin_moments_μB": {"Fe": 3.84}}, "list_of_orders": [{"order": "spins opposed in none of the Fe–Fe pairs at 5.55 Å, none at 5.86 Å and all at 6.87 Å", "energy_meV_per_magnetic_atom": -6.6}, {"order": "the ground state's order (spins opposed in all of the Fe–Fe pairs at 5.55 Å, all at 5.86 Å and all at 6.87 Å)", "energy_meV_per_magnetic_atom": -6.6}, {"order": "spins opposed in none of the Fe–Fe pairs at 5.55 Å, all at 5.86 Å and all at 6.87 Å", "energy_meV_per_magnetic_atom": -6.3}, {"order": "spins opposed in all of the Fe–Fe pairs at 5.55 Å, none at 5.86 Å and none at 6.87 Å", "energy_meV_per_magnetic_atom": -5.8}, {"order": "parallel spins", "energy_meV_per_magnetic_atom": 0}]}, "ground_state": {"method": "r²SCAN+U+rVV10", "program": "dft", "energy_above_hull_meV_per_atom": 85}, "notes_on_the_results": {"notes": ["By their coarse meshes of k-points, the list's energies can be several meV off.", "The crystal's relaxation began in space group P-3m1 with 12 atoms in the primitive cell, and didn't keep that symmetry.", "Spins are opposed in all of the Fe–Fe pairs at 5.55 Å and in all at 5.86 Å. The spins form alternating (001) layers, 4.6 to 5.5 Å apart.", "This is the lowest state found from 26 collinear starts. The list's distances and energies, per Fe, are from rougher runs with fewer k-points, on one structure close to the final one. With the two compared states relaxed and with the full k-points, this state lies 6.5 meV per Fe below parallel spins. The order that is lowest in the list has no final run to set against this one, so the pattern of the opposed spins is in doubt. The list leaves out further states, from −5.0 up.", "Parallel spins gain 268 meV per Fe by a distortion that changes the crystal's symmetry, to which an opposed order led, and the comparison allows for that."]}}